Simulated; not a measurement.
{"material": "amorphous SiO₂/largely crystalline HfO₂ with an oxide layer of 50% Pa and 50% Ta, at 3.6×10¹⁴ cations/cm²", "family": "thinner and thicker dipole layers between amorphous silica and largely crystalline hafnia", "design": {"dopant": "Ta", "codopant": "Pa", "share": 50, "cations": 4}, "added_cations_1e14_per_cm2": {"Pa": 1.81, "Ta": 1.81}, "method": "Learned potentials made this structure. NEP89 quenched the two films, and PET-MAD relaxed them, and then, with every mass set to 25 u, melted the middle of the stack at 5000 K, held it at 3200 K for 4.5 ps, cooled it to 1400 K in 9 ps and then to 100 K, and relaxed it. r²SCAN at 500 eV (PAW, Γ point, dipole correction) then relaxed it for up to 12 steps, towards 0.12 eV/Å. Atoms tagged 0 stayed where the potentials put them, and those tagged 2 moved as one body. The undoped stacks' and crystalline oxides' values were calculated beforehand in the DFT code, with the same PAW files. A threshold shift is the vacuum step of a blank, which is the same stack with a layer of HfO₂, less this stack's. The blank's layer has as many cations as this one. What HSE06 adds to the blank is taken from a blank with eight. No cell was tested for whether bonds still join the silica to the hafnia.", "check_against_measurements": "At this dose the method failed its check. With La, Al and Y, mean shifts from the blank were 0.165 V off, where predicting no shift gives 0.166, though the three came out in the measured order. From the stack with no layer, which wasn't the check's zero, they were 0.05 V off. The measured values were interpolated or scaled from other doses, and the other elements and quantities are unchecked at this one. No measured shift was compared for Pa. Measured with Ta alone, in other stacks: about +0.1 V from a cap of unknown dose (Sato et al., VLSI Symposium 2008).", "limits": "There is no silicon channel, gate metal or fixed charge, and the layer was put at the interface by hand. The potentials have no explicit long-range electrostatics. PET-MAD's energies favour large dipoles more than r²SCAN's do, so it probably exaggerates differences between layers. The slab's free faces can set its gap. The melt's height is fixed by an assumed volume for each oxide, which the added thickness mostly repeats.", "note": "This is one small glass. Its step scatters from glass to glass by 0.6 to 1.2 V, depending on the layer, so only the mean of many is a prediction. A state's shares are as the DFT code divides it among the atoms, and another division would give other shares.", "zero_of_the_shifts": "The blank only adds HfO₂ to HfO₂, which should shift nothing, yet its vacuum step lies 0.21 ± 0.05 V from that of the stack with no layer, for an unknown cause. So the zero of these shifts is unsure by about that much, and those from the blank were mostly more negative than the measured ones.", "threshold_shift_of_all_cells_V": {"mean": -0.216, "standard_error": 0.064, "cells": 125, "mean_from_the_stack_with_no_layer": -0.003}, "r2SCAN": {"vacuum_step_hafnia_less_silica_eV": -0.841, "slab_gap_eV": 3.26, "highest_filled_state_shares": {"O": 0.95, "Si": 0.0, "Hf": 0.04, "Pa": 0.01, "Ta": 0.0}, "lowest_empty_state_shares": {"O": 0.09, "Si": 0.0, "Hf": 0.01, "Pa": 0.9, "Ta": 0.0}, "threshold_shift_V": 0.149, "largest_force_left_eV_per_angstrom": 0.063, "dopants": {"Pa": {"effective_coordination_number": 5.26, "oxygen_bond_angstrom": 2.15, "share_of_its_oxygens_on_Si": 0.09, "share_of_its_oxygens_on_Hf": 0.91}, "Ta": {"effective_coordination_number": 5.14, "oxygen_bond_angstrom": 1.963, "share_of_its_oxygens_on_Si": 0.22, "share_of_its_oxygens_on_Hf": 0.67}}, "Si_O_Si_bridges": 44, "oxygens_on_one_Si": 8, "O_O_bonds": 0}, "structure_from_the_learned_potentials": {"cell_angstrom": [10.5, 10.5, 28.0], "elements": "O Si O O Si O O O O O O O Si Si O O Si Si O O Si O O O O O O Si Si O Si Si O Si Si Si O Si O O O Si Si O O O O O Si Si O O Si Si O O O O O O Si O O O O Si O O O O Si O O O O Hf O O Hf O O O O O O O Hf O O O O O O Hf O O O O Hf O O O Hf Hf O O Hf Hf O O O O O O O O Hf O Hf O Hf Hf O Hf O Hf O Hf O Hf Hf O Hf O O Hf O Hf Hf O O Hf O Hf O Pa Pa Ta O O O O O O O O Ta O", "tags": "11101010001001110000010010011111101100010101111100010010000101001011001012222211221111222121212211221211112221111112122212222121211121212221121111111111111111", "positions_angstrom": [[2.172, 6.526, 9.19], [2.083, 9.082, 12.011], [10.472, 1.892, 10.006], [10.174, 3.996, 5.17], [6.4, 2.466, 11.555], [6.128, 1.006, 5.647], [3.227, 8.58, 13.012], [4.032, 7.667, 8.271], [0.287, 7.834, 7.485], [8.171, 8.088, 7.835], [6.047, 1.542, 12.79], [9.475, 1.37, 5.561], [5.433, 10.312, 6.542], [2.98, 5.056, 9.317], [9.929, 8.627, 9.809], [9.391, 0.095, 11.522], [9.619, 8.668, 8.235], [2.504, 10.096, 6.803], [2.319, 4.42, 5.548], [2.261, 8.677, 6.001], [0.765, 8.012, 5.941], [7.137, 6.968, 9.942], [1.303, 0.606, 6.43], [10.314, 9.224, 5.33], [8.373, 8.19, 11.887], [5.412, 8.695, 6.224], [7.575, 3.194, 5.471], [2.722, 5.826, 15.909], [3.924, 7.343, 13.817], [4.27, 5.375, 10.299], [7.672, 6.779, 11.464], [9.019, 1.372, 10.563], [10.152, 4.359, 9.817], [4.936, 7.294, 6.967], [5.035, 5.417, 11.75], [0.636, 3.304, 10.535], [6.409, 2.52, 7.774], [6.594, 1.3, 8.835], [6.242, 6.45, 7.414], [2.104, 3.872, 10.094], [8.523, 5.543, 8.393], [9.671, 8.995, 11.376], [10.264, 0.127, 6.214], [8.091, 0.928, 9.321], [1.628, 2.735, 16.698], [5.258, 7.758, 14.64], [6.224, 6.488, 12.13], [7.454, 9.972, 14.508], [9.132, 2.937, 5.878], [0.816, 5.0, 5.802], [6.099, 10.469, 8.025], [1.874, 0.195, 12.231], [6.217, 2.586, 6.149], [9.75, 4.507, 8.267], [0.537, 8.553, 12.16], [9.269, 3.171, 7.482], [0.504, 5.069, 7.4], [4.152, 6.164, 6.09], [0.719, 6.55, 5.237], [2.664, 8.661, 10.572], [3.755, 4.588, 6.321], [3.223, 4.446, 15.34], [2.544, 9.824, 8.395], [3.454, 4.271, 7.884], [10.313, 1.306, 14.589], [7.463, 6.754, 8.407], [5.796, 3.966, 11.841], [5.814, 1.818, 10.165], [3.888, 0.28, 6.401], [4.923, 3.544, 5.822], [2.72, 8.162, 9.053], [9.679, 10.195, 7.677], [8.378, 6.813, 14.548], [2.68, 2.428, 20.81], [10.454, 2.42, 21.005], [4.084, 7.67, 21.3], [2.712, 0.671, 22.761], [7.964, 0.672, 22.762], [7.658, 5.902, 18.535], [3.826, 7.607, 19.237], [10.448, 5.917, 21.01], [7.958, 4.171, 22.776], [6.712, 4.137, 18.408], [6.632, 6.612, 16.836], [1.32, 5.915, 16.795], [1.328, 7.72, 18.744], [9.331, 4.167, 21.301], [2.708, 4.169, 22.771], [0.273, 0.665, 22.82], [9.151, 7.726, 19.126], [2.671, 5.914, 20.813], [2.705, 7.02, 14.859], [7.921, 5.914, 20.815], [6.752, 1.287, 14.628], [7.93, 2.43, 20.815], [10.454, 9.415, 21.002], [6.411, 0.506, 18.971], [1.378, 0.893, 18.359], [1.421, 2.419, 22.393], [7.96, 7.668, 22.766], [4.868, 1.099, 15.303], [5.519, 7.674, 22.83], [10.277, 7.68, 17.421], [3.343, 2.47, 15.425], [9.686, 2.239, 17.055], [9.261, 5.891, 17.22], [4.084, 4.171, 21.3], [6.672, 2.423, 22.398], [5.2, 9.419, 21.009], [7.556, 3.227, 14.476], [2.084, 0.819, 15.194], [1.31, 4.221, 18.764], [8.656, 8.748, 16.862], [6.237, 9.31, 17.014], [9.171, 4.118, 19.034], [0.269, 7.668, 22.825], [2.528, 5.905, 18.792], [5.524, 0.671, 22.823], [9.336, 7.666, 21.298], [5.517, 4.171, 22.829], [2.311, 9.566, 18.666], [4.09, 0.673, 21.297], [2.708, 7.668, 22.768], [6.668, 5.92, 22.401], [5.205, 2.424, 21.008], [5.08, 0.554, 17.435], [5.197, 5.922, 21.014], [7.708, 9.361, 18.664], [2.678, 9.418, 20.812], [10.453, 4.168, 17.242], [7.187, 8.212, 15.344], [2.752, 2.584, 13.48], [1.42, 9.415, 22.393], [3.77, 4.277, 19.236], [7.93, 9.418, 20.813], [2.666, 2.584, 18.704], [0.266, 4.166, 22.827], [9.341, 0.667, 21.295], [6.67, 9.42, 22.395], [3.752, 0.667, 19.179], [6.908, 1.558, 16.722], [1.416, 5.915, 22.397], [0.704, 9.555, 16.909], [5.082, 7.708, 17.626], [3.755, 6.202, 17.135], [8.689, 4.829, 13.972], [7.776, 2.323, 18.529], [1.236, 1.591, 13.308], [10.257, 4.353, 15.158], [8.656, 5.588, 11.908], [0.5, 3.004, 12.157], [6.528, 7.668, 19.083], [3.739, 9.399, 17.296], [8.974, 0.544, 19.107], [4.125, 2.377, 17.341], [8.078, 2.463, 11.376], [0.58, 0.964, 16.446], [3.988, 5.98, 12.872]]}, "structure_after_r2SCAN": {"cell_angstrom": [10.5, 10.5, 28.0], "elements": "O Si O O Si O O O O O O O Si Si O O Si Si O O Si O O O O O O Si Si O Si Si O Si Si Si O Si O O O Si Si O O O O O Si Si O O Si Si O O O O O O Si O O O O Si O O O O Si O O O O Hf O O Hf O O O O O O O Hf O O O O O O Hf O O O O Hf O O O Hf Hf O O Hf Hf O O O O O O O O Hf O Hf O Hf Hf O Hf O Hf O Hf O Hf Hf O Hf O O Hf O Hf Hf O O Hf O Hf O Pa Pa Ta O O O O O O O O Ta O", "tags": "11101010001001110000010010011111101100010101111100010010000101001011001012222211221111222121212211221211112221111112122212222121211121212221121111111111111111", "positions_angstrom": [[2.181, 6.5, 9.181], [2.024, 9.0, 12.011], [10.466, 1.852, 10.094], [10.174, 3.996, 5.17], [6.351, 2.383, 11.577], [6.128, 1.006, 5.647], [3.148, 8.471, 13.02], [4.032, 7.667, 8.271], [0.287, 7.834, 7.485], [8.171, 8.088, 7.835], [5.982, 1.371, 12.734], [9.475, 1.37, 5.561], [5.433, 10.312, 6.542], [2.962, 5.023, 9.318], [9.897, 8.614, 9.814], [9.329, 0.038, 11.546], [9.619, 8.668, 8.235], [2.504, 10.096, 6.803], [2.319, 4.42, 5.548], [2.261, 8.677, 6.001], [0.765, 8.012, 5.941], [7.084, 6.997, 9.921], [1.303, 0.606, 6.43], [10.314, 9.224, 5.33], [8.341, 8.107, 11.901], [5.412, 8.695, 6.224], [7.575, 3.194, 5.471], [2.656, 5.631, 15.844], [3.814, 7.205, 13.808], [4.269, 5.288, 10.282], [7.591, 6.736, 11.435], [8.994, 1.337, 10.6], [10.126, 4.32, 9.815], [4.936, 7.294, 6.967], [4.993, 5.334, 11.745], [0.605, 3.294, 10.577], [6.409, 2.52, 7.774], [6.594, 1.3, 8.835], [6.242, 6.45, 7.414], [2.069, 3.849, 10.106], [8.523, 5.543, 8.393], [9.623, 8.934, 11.385], [10.264, 0.127, 6.214], [8.092, 0.941, 9.326], [1.565, 2.566, 16.631], [5.129, 7.562, 14.68], [6.139, 6.452, 12.085], [7.352, 9.68, 14.445], [9.132, 2.937, 5.878], [0.816, 5.0, 5.802], [6.099, 10.469, 8.025], [1.796, 0.114, 12.199], [6.217, 2.586, 6.149], [9.75, 4.507, 8.267], [0.478, 8.467, 12.167], [9.269, 3.171, 7.482], [0.504, 5.069, 7.4], [4.152, 6.164, 6.09], [0.719, 6.55, 5.237], [2.608, 8.621, 10.566], [3.755, 4.588, 6.321], [3.212, 4.266, 15.288], [2.544, 9.824, 8.395], [3.454, 4.271, 7.884], [10.214, 1.168, 14.543], [7.463, 6.754, 8.407], [5.768, 3.887, 11.897], [5.798, 1.804, 10.153], [3.888, 0.28, 6.401], [4.923, 3.544, 5.822], [2.713, 8.15, 9.046], [9.679, 10.195, 7.677], [8.172, 6.368, 14.394], [2.592, 2.238, 20.741], [10.366, 2.23, 20.936], [3.996, 7.48, 21.231], [2.624, 0.481, 22.692], [7.876, 0.482, 22.693], [7.581, 5.683, 18.484], [3.753, 7.424, 19.167], [10.36, 5.727, 20.94], [7.87, 3.981, 22.707], [6.644, 3.936, 18.323], [6.56, 6.41, 16.79], [1.261, 5.675, 16.734], [1.269, 7.533, 18.659], [9.243, 3.977, 21.232], [2.62, 3.979, 22.702], [0.185, 0.475, 22.751], [9.092, 7.588, 19.063], [2.583, 5.724, 20.744], [2.564, 6.825, 14.792], [7.833, 5.724, 20.746], [6.725, 1.03, 14.563], [7.843, 2.24, 20.746], [10.367, 9.225, 20.932], [6.349, 0.344, 18.88], [1.322, 0.715, 18.292], [1.334, 2.229, 22.324], [7.873, 7.478, 22.697], [4.82, 0.904, 15.215], [5.431, 7.484, 22.761], [10.204, 7.494, 17.368], [3.31, 2.289, 15.354], [9.611, 2.053, 17.036], [9.22, 5.714, 17.212], [3.996, 3.981, 21.231], [6.585, 2.233, 22.328], [5.112, 9.229, 20.94], [7.609, 2.932, 14.305], [1.994, 0.682, 15.087], [1.236, 4.028, 18.719], [8.569, 8.491, 16.753], [6.172, 9.105, 16.952], [9.079, 3.926, 18.972], [0.181, 7.478, 22.756], [2.458, 5.717, 18.728], [5.436, 0.481, 22.754], [9.248, 7.476, 21.228], [5.429, 3.981, 22.76], [2.248, 9.379, 18.605], [4.002, 0.483, 21.228], [2.621, 7.478, 22.699], [6.58, 5.73, 22.332], [5.117, 2.234, 20.938], [5.016, 0.341, 17.345], [5.109, 5.732, 20.945], [7.632, 9.158, 18.589], [2.59, 9.228, 20.743], [10.384, 3.992, 17.201], [7.138, 7.876, 15.268], [2.655, 2.476, 13.43], [1.333, 9.225, 22.324], [3.703, 4.091, 19.15], [7.842, 9.228, 20.744], [2.608, 2.401, 18.639], [0.179, 3.976, 22.758], [9.253, 0.477, 21.226], [6.583, 9.23, 22.326], [3.687, 0.468, 19.107], [6.86, 1.363, 16.628], [1.329, 5.725, 22.328], [0.611, 9.401, 16.839], [5.015, 7.523, 17.562], [3.674, 6.039, 17.061], [8.779, 4.466, 13.678], [7.718, 2.118, 18.454], [1.138, 1.485, 13.288], [10.143, 4.169, 15.117], [8.538, 5.477, 11.759], [0.383, 3.065, 12.21], [6.461, 7.475, 19.024], [3.655, 9.209, 17.218], [8.898, 0.336, 19.033], [4.054, 2.16, 17.268], [8.046, 2.419, 11.429], [0.515, 0.804, 16.402], [3.915, 5.864, 12.842]]}, "run_times": ["melt and quench of 2 cells with the learned potential PET-MAD, 64 runs (158 atoms): 1,996 to 6,061 s each on 4 vCPUs (AMD EPYC, Intel Xeon).", "r²SCAN relaxation, 128 runs (158 atoms): 222 to 3,724 s each on 16 vCPUs (AMD EPYC, Intel Xeon).", "HSE06 single point, 4 runs (158 atoms): 370 to 707 s each on 16 vCPUs (AMD EPYC, Intel Xeon)."]}